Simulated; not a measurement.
{"material": "amorphous Sn₄₀Zn₂₉Al₁₈Ga₁₃ oxide", "family": "amorphous oxide semiconductors", "design": {"base": "Sn", "second": "Ga", "second_percent": 13, "third": "Al", "third_percent": 18, "fourth": "Zn", "fourth_percent": 29}, "nominal_atomic_percent": {"Al": 7.05, "Ga": 5.09, "O": 60.86, "Sn": 15.66, "Zn": 11.35}, "method": "One cell of this glass, which learned potentials quenched from the melt and DFT then relaxed. One cell's values scatter about the glass's. Springs kept the hot anions from pairing. So fast a quench leaves more disorder than a real glass has, and the composition may really crystallise or unmix. VASP then calculated the cells in r²SCAN+rVV10 at one k-point, without spin. A cell counts as relaxed if no force is over 0.15 eV/Å. A learned potential proposes how the ions follow a strain or a field, and directions in which it slides are pinned. That can leave one cell's modulus a fifth too high. The moduli are Voigt's averages, an upper bound. Neighbours are counted within 1.32 times the cation's usual distance to its three nearest anions, and their means are over the cations. The mean bond length averages each kind of bond's median. The formation energy is from the elements' crystals and molecules, whose runs had their own cutoff and k-meshes, with no correction. The electrons' responses are plain r²SCAN's. ε∞ is from our DFT code, by perturbation theory on a 3×3×3 mesh, with the cells as VASP had relaxed them. The ions' part of κ is VASP's, with Born charges from a finite field at one k-point. The spectrum is VASP's, of independent electrons on a 3×3×3 mesh, with the empty bands raised by HSE06's shift. Tauc's line is fitted where α is 30,000 to 200,000 per cm, and no gap is given where it ends well below the cells' lowest transitions. The index is at 633 nm, from our DFT code's ε∞, with that spectrum's dispersion.", "check_against_measurements": {"summary": "Against measurements on dense films and bulk glasses of oxides and oxynitrides, this method's mean error, and its root-mean-square error in a change, were: density 1% low and 5% (45 cases); Young's modulus 18% low and 21% (29 cases); index 1% high and 3% (34 cases); dielectric constant κ 3% low and 37% (76 cases); Tauc gap 13% low and 23% (31 cases, and 1 with no value). Over amorphous materials of all sorts, they were 1% high and 2% for 50 bond lengths, and 1% high and 13% for 53 coordination numbers. No formation energy or thermal conductivity was compared. Those cases had ε∞ from VASP's finite field at one k-point, so the index and κ with our DFT code's ε∞ haven't been compared with measurements.", "properties": {"density": {"bar": "met", "least_change_taken_as_resolved": "12%"}, "Young's modulus": {"bar": "missed, with an error in a change of 21% (23% among films), against a bar of 11% and 64% for predicting no change", "least_change_taken_as_resolved": "26%"}, "refractive index": {"bar": "missed, with an error in a change of 4.1% among films, against a bar of 3.5% and 19% for predicting no change", "least_change_taken_as_resolved": "7%"}, "dielectric constant κ": {"bar": "missed, with an error in a change of 37% (45% among films), against a bar of 15% and 90% for predicting no change", "least_change_taken_as_resolved": "57%"}, "mean bond length": {"bar": "missed, with an error in a change of 2.7% among films, against a bar of 2% and 22% for predicting no change", "least_change_taken_as_resolved": "4%"}, "mean coordination number": {"bar": "missed, with an error in a change of 13% (15% among films), against a bar of 10% and 69% for predicting no change", "least_change_taken_as_resolved": "17%"}}}, "atoms_in_the_cell": {"Al": 7, "Ga": 5, "O": 61, "Sn": 16, "Zn": 11}, "density_g_per_cm3": 5.691, "youngs_modulus_gpa": 118.651, "mean_coordination": 4.974, "mean_bond_length_angstrom": 1.986, "formation_energy_ev_per_atom": -2.009, "static_dielectric_constant": 12.953, "refractive_index": 2.0, "bulk_modulus_gpa": 110.454, "shear_modulus_gpa": 44.911, "electronic_dielectric_constant": 3.851, "hse06_gap_between_levels_at_gamma_ev": 2.567, "failures": [], "structure_from_the_learned_potential": {"cubic_cell_side_angstrom": 10.648, "positions_angstrom": {"Al": [[3.461, 9.153, 10.395], [1.703, 0.488, 8.447], [5.437, 5.02, 4.39], [2.877, 5.63, 5.956], [0.466, 4.61, 1.436], [2.822, 9.92, 2.484], [9.194, 9.55, 5.319]], "Ga": [[10.513, 9.195, 2.83], [7.217, 7.139, 1.96], [9.79, 6.997, 0.526], [5.269, 3.72, 7.437], [0.033, 6.444, 4.154]], "O": [[0.573, 0.731, 1.198], [5.999, 6.472, 5.402], [1.466, 9.837, 3.584], [0.968, 5.843, 2.664], [1.293, 6.62, 5.512], [4.256, 9.305, 3.264], [3.476, 7.366, 6.348], [3.142, 1.049, 4.971], [8.832, 6.221, 1.939], [8.112, 0.343, 6.182], [6.577, 1.476, 9.903], [4.476, 3.678, 3.301], [5.13, 9.572, 0.265], [8.667, 8.352, 6.46], [7.546, 8.847, 1.14], [0.358, 10.169, 8.989], [2.529, 8.863, 1.166], [5.234, 9.252, 5.955], [0.259, 9.682, 5.999], [9.579, 4.998, 4.352], [0.39, 5.721, 0.067], [3.668, 5.601, 0.694], [1.966, 3.982, 5.654], [6.686, 3.456, 1.464], [3.302, 0.939, 2.079], [6.503, 7.709, 8.36], [1.196, 1.536, 6.982], [3.828, 6.172, 4.016], [10.256, 8.767, 1.051], [6.917, 4.033, 4.718], [0.603, 2.067, 4.032], [1.572, 2.173, 9.334], [5.414, 4.947, 8.804], [3.916, 2.394, 7.705], [6.397, 5.612, 2.851], [8.26, 4.316, 9.776], [6.535, 8.237, 3.376], [0.179, 4.276, 7.929], [9.498, 10.523, 3.713], [5.56, 1.706, 5.333], [6.937, 2.747, 7.396], [9.023, 1.909, 9.017], [8.83, 7.18, 9.65], [1.635, 3.378, 1.535], [9.806, 8.045, 4.047], [8.7, 0.972, 1.043], [8.375, 2.4, 3.537], [4.173, 2.573, 0.256], [8.056, 5.441, 7.448], [2.972, 0.162, 9.784], [9.58, 3.567, 1.639], [6.41, 6.516, 0.339], [6.262, 0.883, 2.602], [4.443, 4.479, 5.916], [3.57, 7.943, 9.141], [8.328, 9.873, 9.218], [5.525, 0.094, 8.042], [2.636, 5.239, 7.922], [9.269, 2.833, 6.138], [0.571, 7.612, 8.169], [2.658, 10.062, 7.156]], "Sn": [[7.951, 2.615, 0.111], [1.24, 0.574, 5.19], [1.96, 3.307, 7.676], [5.978, 9.699, 2.089], [8.103, 4.413, 3.048], [9.928, 1.62, 2.588], [1.666, 8.279, 6.725], [8.932, 3.682, 7.891], [7.168, 5.991, 9.201], [4.87, 7.879, 4.581], [4.989, 2.235, 2.059], [4.474, 0.395, 6.348], [7.471, 0.748, 8.166], [7.495, 2.183, 5.345], [9.862, 10.434, 10.516], [2.26, 1.833, 0.542]], "Zn": [[4.68, 1.281, 9.462], [6.753, 8.785, 9.979], [5.4, 5.026, 1.107], [3.774, 6.008, 9.468], [2.856, 6.021, 2.303], [3.53, 2.938, 4.81], [9.416, 8.394, 8.214], [0.791, 5.867, 8.826], [0.07, 3.638, 5.152], [4.808, 8.218, 7.661], [7.539, 6.913, 6.304]]}}, "structure_relaxed_by_dft": {"cubic_cell_side_angstrom": 10.643, "positions_angstrom": {"Al": [[3.449, 9.147, 10.393], [1.695, 0.485, 8.444], [5.429, 5.021, 4.396], [2.887, 5.636, 5.933], [0.466, 4.604, 1.439], [2.821, 9.916, 2.479], [9.192, 9.541, 5.312]], "Ga": [[10.519, 9.188, 2.823], [7.224, 7.154, 1.977], [9.792, 6.985, 0.52], [5.268, 3.71, 7.44], [0.024, 6.441, 4.156]], "O": [[0.572, 0.732, 1.191], [5.988, 6.475, 5.395], [1.475, 9.828, 3.59], [0.968, 5.829, 2.668], [1.291, 6.626, 5.511], [4.254, 9.292, 3.249], [3.477, 7.368, 6.347], [3.135, 1.039, 4.967], [8.829, 6.206, 1.94], [8.112, 0.336, 6.175], [6.586, 1.485, 9.898], [4.459, 3.688, 3.3], [5.118, 9.58, 0.271], [8.674, 8.348, 6.459], [7.553, 8.869, 1.148], [0.343, 10.165, 8.979], [2.51, 8.86, 1.164], [5.215, 9.273, 5.945], [0.266, 9.673, 5.99], [9.566, 4.989, 4.345], [0.399, 5.704, 0.066], [3.668, 5.585, 0.694], [1.965, 3.99, 5.646], [6.685, 3.461, 1.467], [3.301, 0.939, 2.081], [6.501, 7.696, 8.338], [1.192, 1.534, 6.976], [3.813, 6.162, 4.038], [10.25, 8.759, 1.039], [6.909, 4.031, 4.709], [0.606, 2.071, 4.022], [1.57, 2.176, 9.324], [5.418, 4.934, 8.818], [3.913, 2.363, 7.684], [6.381, 5.623, 2.849], [8.251, 4.314, 9.769], [6.545, 8.256, 3.399], [0.178, 4.272, 7.93], [9.5, 10.525, 3.712], [5.56, 1.692, 5.308], [6.936, 2.736, 7.388], [9.032, 1.904, 9.013], [8.825, 7.171, 9.638], [1.64, 3.373, 1.539], [9.783, 8.044, 4.04], [8.689, 0.973, 1.047], [8.371, 2.401, 3.531], [4.173, 2.565, 0.248], [8.039, 5.427, 7.432], [2.956, 0.161, 9.788], [9.58, 3.559, 1.633], [6.414, 6.543, 0.334], [6.26, 0.899, 2.604], [4.443, 4.472, 5.916], [3.572, 7.94, 9.138], [8.311, 9.86, 9.219], [5.533, 0.078, 8.046], [2.645, 5.229, 7.92], [9.268, 2.821, 6.132], [0.588, 7.616, 8.179], [2.656, 10.06, 7.171]], "Sn": [[7.957, 2.62, 0.116], [1.23, 0.579, 5.181], [1.956, 3.305, 7.667], [5.981, 9.708, 2.094], [8.09, 4.417, 3.043], [9.925, 1.622, 2.583], [1.672, 8.279, 6.724], [8.929, 3.68, 7.883], [7.168, 5.986, 9.192], [4.864, 7.888, 4.584], [4.98, 2.248, 2.058], [4.463, 0.423, 6.364], [7.477, 0.742, 8.159], [7.491, 2.177, 5.333], [9.842, 10.424, 10.512], [2.258, 1.829, 0.537]], "Zn": [[4.696, 1.239, 9.483], [6.735, 8.767, 9.977], [5.411, 5.043, 1.102], [3.782, 6.007, 9.463], [2.862, 5.966, 2.318], [3.507, 2.934, 4.8], [9.428, 8.397, 8.211], [0.813, 5.865, 8.824], [0.074, 3.643, 5.148], [4.807, 8.239, 7.657], [7.512, 6.931, 6.321]]}}, "run_times": ["r²SCAN response to a field in our DFT code, 4 runs (97 to 102 atoms): 24 to 28 s each on one H100."]}